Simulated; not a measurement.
{"film": "amorphous Ga–Zn oxide (Ga:Zn = 1:1)", "defect": "one added H", "method": "Plane-wave PAW DFT in VASP 6.6.1, with the potentials In_d, Ga_d_GW, Zn, O and H, at 450 eV, in a periodic amorphous cell of about 72 metal atoms, made self-consistent at the one k-point (¼, ¼, ¼). Each run begins with a rough one in PBEsol, which in a charged cell gives a BRMIX warning, as it starts from neutral atoms. Every run is a single point at a structure that r²SCAN relaxed in our DFT code, in a cell that a learned potential had quenched. A defect's structure is a minimum from a search about one site. It needn't be the lowest there, nor its charge the stable one. The cell has one defect for about 100 O, and a uniform background cancels any charge. Its O are matched to the perfect film's by the least movement, which also names any vacant site, and a distance from the defect is from the nearest of that site and its H. r²SCAN and LAK are meta-GGAs, and HSE06 is a screened hybrid. A shift is a core electron's binding energy, as XPS sees it, less its element's mean in the perfect cell. An initial-state shift has no hole, and is that of the depth of r²SCAN's 1s level, for the metals too. A shift with the hole comes from the cost in total energy of taking an electron from one atom's O 1s, In 3d, Ga 2p or Zn 2p shell and out of the cell, while the valence electrons relax, without spin, and the atoms and the other core electrons are held. That cost less the 1s level's depth is set against its mean over eight O, or two atoms of that metal, drawn at random from the perfect cell, and the difference is added to the initial-state shift. A defect's cell is aligned with the perfect one on the levels of the half of the atoms that lie furthest from the defect. The atoms described are any hydroxyl's O, the nearest metal to any H on metal and, where electrons are trapped, the nearby metal or pair of metals whose spheres gain most s electrons in r²SCAN. Beside an H, those must also match the metals that hold the electrons in our DFT code. If that leaves no O or no metal, the most changed one is added, which is that within 4 Å whose 1s level the defect moves most, up or down. In, Ga and Zn count as bonded to O within 2.65, 2.35 and 2.5 Å, and to H within 2.45, 2.2 and 2.25, and H to O within 1.3.", "film's_making": "The film is modelled by 8 cubic, periodic and stoichiometric cells of 162 atoms, with no surface and no hydrogen of their own. A learned potential cooled each from a melt, at 10 K/ps from 1,900 to 700 K, at no pressure. r²SCAN relaxed the cells to zero pressure, though a cube keeps a shear stress of about 1 GPa, and aged them: it put a vacancy (neutral, and +2) or a proton at each O, or a hydride beside each metal atom, relaxed, undid that and relaxed again, and kept any form that was over 0.04 eV lower with no O–O or metal–metal bond. A wider search can still find lower ones. A sputtered or ALD film isn't made so, and its structure may differ.", "known_errors": "An initial-state shift can have the wrong sign beside a defect: in our first 450 or so defects, r²SCAN's hole added 0.4 to 1.0 eV at a hydroxyl, and took 0.3 to 1.0 eV from a metal with trapped electrons, 0.2 ± 0.1 from a hydride's metal and 0.1 ± 0.2 from an O beside a vacancy. Beside a charged defect that was alone, with no free carriers, the shifts would be roughly 0.2 eV higher for each positive charge and lower for each negative one, which can be 100% of them, and that isn't added. The few drawn atoms leave the zero of the shifts with a hole unsure by about 0.04 eV, or 8% of a shift of 0.5 eV. In five defects' cells, a cutoff of 600 eV or four k-points moved r²SCAN's shifts by at most 0.01 eV, or 2% of their mean size. Between gases, such shifts were within about 5% of those of PySCF with all electrons, though each metal had only two or three gases. No larger cell was tried, and no second code has repeated a film.", "lab_check": "Against hydroxyls' measured O 1s shifts in eight crystalline hydroxides and oxyhydroxides, r²SCAN's were 14% (0.16 eV) off on average, mostly too small, which passes our bar of 25%. LAK's and HSE06's were 12% off. In amorphous InGaZnO₄, ZnGa₂O₄ and ZnAl₂O₄, seven separations of O 1s from a metal's line, less the same in that metal's own oxide, were 92% (0.23 eV) off in r²SCAN, which misses that bar, though the sources themselves scatter by 0.1 to 0.3 eV. The shifts of metal–metal bonds in GaSe and InSe had the right sign and were 33% too small, but are too few for a test. No shift at a vacancy or a hydride was checked.", "series": "XPS shifts: added H atoms in amorphous Ga–Zn oxide (Ga:Zn = 1:1)", "cell": {"name": "cell 2, site 98", "atoms_with_no_defect": "Ga36 Zn36 O90", "side_Å": 12.53, "film's_density_g/cm³": 5.17}, "charge": "−1", "hydrogen_is": "H on metal", "atoms_within_4_Å_of_the_defect_or_described_below,_by_their_numbers_in_this_cell,_xyz_in_Å": "H 162: 0.00 0.00 0.00; Ga 30: -0.49 -1.48 -0.23; Ga 17: -0.37 2.07 -0.58; O 122: 0.48 2.11 1.04; O 115: -1.89 1.33 -1.37; O 146: -0.01 -1.99 -1.90; O 142: 0.14 -2.50 1.19; O 150: -2.35 -1.68 -0.13; Ga 34: 1.75 1.26 2.03; O 153: 0.47 2.15 -2.18; Zn 49: -3.09 0.12 -0.51; O 74: 2.68 -1.82 -0.38; Zn 61: 2.04 -2.01 1.64; Ga 26: 0.80 -0.90 -3.14; Zn 60: -0.92 -1.73 2.77; O 147: -1.81 -0.08 2.91; O 78: 2.82 -0.23 2.07; Ga 7: 3.32 -0.33 -1.23; O 129: 2.30 0.06 -2.72; Ga 32: -1.54 1.44 -3.22; O 106: 3.71 1.04 -0.07; O 90: -1.14 3.72 0.09; O 116: 0.89 1.08 3.65; O 87: -0.52 0.07 -3.96", "about_this_form": ["This form came from a search for H on metal, which usually isn't the lowest at this charge: in r²SCAN a hydroxyl beside a metal–metal bond is often lower."], "atoms": [{"line": "O 1s of atom 122", "is": "the most changed O within 4 Å", "neighbours_(and_how_many_O_each_metal_has)": "Ga at 1.82 Å (4 O), Ga at 1.83 Å (4 O), Ga at 2.19 Å (5 O)", "from_the_defect_Å": 2.4, "in_the_perfect_film": "Ga at 1.90 Å (4 O), Ga at 1.92 Å (4 O), Ga at 1.95 Å (4 O)", "moved_from_there_Å": 1.8, "initial-state_shift_in_r²SCAN_eV": -0.21, "of_which_the_change_from_the_perfect_film_eV": -1.08, "shift_with_the_hole_eV": {"r²SCAN": -0.23, "LAK": -0.21, "HSE06": -0.2}}, {"line": "Ga 2p of atom 30", "is": "the nearest metal to an H on metal", "neighbours": "O at 1.82, 1.86 and 1.88 Å; H at 1.57 Å; nearest metal Zn at 3.04 Å", "from_the_defect_Å": 1.57, "in_the_perfect_film": "O at 1.81, 1.83, 1.87 and 1.95 Å; nearest metal Zn at 3.01 Å", "moved_from_there_Å": 0.24, "initial-state_shift_in_r²SCAN_eV": -0.12, "of_which_the_change_from_the_perfect_film_eV": -0.3, "shift_with_the_hole_eV": {"r²SCAN": -0.22, "LAK": -0.26, "HSE06": -0.23}}], "other_atoms_within_4_Å": {"columns": "the atom (and its neighbours), its distance from the defect in Å, its initial-state shift in r²SCAN, and the change in that from the perfect film, in eV", "rows": ["Ga 17 (4 O and 1 H, was 4 O) 2.18 -0.06 0.01", "O 115 (Ga2Zn) 2.69 0.07 -0.27", "O 146 (Ga2Zn) 2.75 -0.11 -0.18", "O 142 (GaZn3) 2.77 0.21 -0.06", "O 150 (GaZn3) 2.90 0.17 -0.03", "Ga 34 (4 O) 2.96 -0.38 -0.45", "O 153 (GaZn2) 3.09 -0.58 0.20", "Zn 49 (4 O) 3.13 0.04 -0.05", "O 74 (Ga2Zn) 3.26 -0.08 0.01", "Zn 61 (4 O) 3.30 -0.14 -0.12", "Ga 26 (4 O) 3.36 0.05 -0.05", "Zn 60 (4 O) 3.39 0.32 0.04", "O 147 (GaZn2) 3.43 -0.23 0.05", "O 78 (Ga2Zn) 3.51 -0.37 -0.12", "Ga 7 (4 O) 3.56 0.13 -0.02", "O 129 (Ga2Zn) 3.56 0.31 0.02", "Ga 32 (4 O) 3.85 -0.32 -0.11", "O 106 (Ga3) 3.85 -0.11 -0.05", "O 90 (Ga2Zn2, was Ga2Zn) 3.89 0.21 -0.34", "O 116 (Ga2Zn) 3.91 -0.14 -0.24", "O 87 (Ga3) 3.99 0.13 -0.12"]}, "initial-state_shifts_in_r²SCAN_of_the_cell's_90_O": {"mean_change_from_the_perfect_film_of_the_14_within_4_Å_eV": -0.16, "greatest_eV": {"here": 0.76, "at_the_same_sites_in_the_perfect_film": 0.87}, "number_over_+0.8_eV": {"here": 0, "at_the_same_sites_in_the_perfect_film": 2}}, "rough_addition_to_the_shifts_beside_the_defect_if_it_were_alone,_with_no_background_or_free_carriers,_as_a_point_charge_in_the_film's_calculated_static_permittivity_eV": -0.24, "mean_seconds_for_one_hole_on_16_vCPUs,_with_the_last_two_starting_from_r²SCAN's_orbitals": {"the start in PBEsol": 270, "r²SCAN": 311, "LAK": 330, "HSE06": 2407}, "run_times": ["r²SCAN ground state, with core levels and field gradients, in VASP, 2 runs (162 to 163 atoms): 400 to 475 s each on 16 vCPUs (Intel Xeon).", "single points with a core hole in r²SCAN, then LAK, then HSE06, in VASP, 2 runs (163 atoms): 3,025 to 3,616 s each on 16 vCPUs (AMD EPYC, Intel Xeon).", "LAK ground state, with core levels and field gradients, in VASP (163 atoms): 626 s on 16 vCPUs (AMD EPYC).", "HSE06 ground state, with core levels and field gradients, in VASP (163 atoms): 2,916 s on 16 vCPUs (AMD EPYC)."]}